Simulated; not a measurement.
{"formula": "C14H11NO3", "space_group": "P2_1", "property": "refractive index and optical absorption", "method": {"name": "r²SCAN+rVV10 by independent particles, moved to HSE06's gap, without excitons, local fields, phonons or spin–orbit coupling", "program": "dft", "known_error": "In our tests on three crystals of molecules or rare-gas atoms the refractive index was 6 to 9% too high, partly because their relaxed cells are denser than the measured ones."}, "notes": ["Local fields, which are strong in a molecule or a molecular ion, would lower the index most along its bonds, and can halve the birefringence, though they hardly changed a carbonate's.", "The onsets rest on HSE06's gap, which is too narrow in such crystals, and leave out excitons, which lower a real edge and so take back much of that error, or reverse it. In our two tests, that gap lay 0.3 and 0.4 eV above the measured edge of absorption.", "The remaining notes are on the crystal's structure and ground state.", "In a crystal of molecules, the gap in r²SCAN+rVV10 was typically 35 to 45% narrower than by G₀W₀ in our tests."], "values": {"refractive_index_at_long_wavelengths": 1.76, "electronic_permittivity": 3.09, "refractive_index_at_589_nm": 1.81, "refractive_index_at_589_nm_by_polarisation": {"at 19° from c": 1.75, "along b": 1.8, "at 23° from a": 1.87}, "birefringence_at_long_wavelengths": 0.116, "birefringence_at_589_nm": 0.121, "abbe_number": 20, "onset_of_direct_absorption_at_1_per_μm_eV": 3.63, "onset_above_band_gap_eV": 0.02, "onset_of_direct_absorption_at_10_per_μm_eV": 3.9, "direct_absorption_at_589_nm_per_μm": 0, "efficiency_of_an_ideal_solar_cell_0.5_μm_thick_by_direct_absorption_percent": 0.8}, "structure": {"cell": {"a": 8.48, "b": 6.042, "c": 11.259, "beta": 94.14}, "sites": [["C", "2a", 0.036, 0, 0.1968], ["C", "2a", 0.0815, 0.6289, 0.1283], ["C", "2a", 0.0803, 0.0903, 0.8819], ["C", "2a", 0.1261, 0.463, 0.8135], ["C", "2a", 0.1398, 0.8332, 0.1682], ["C", "2a", 0.1836, 0.2577, 0.8529], ["C", "2a", 0.1887, 0.9409, 0.5022], ["C", "2a", 0.2484, 0.7324, 0.4771], ["C", "2a", 0.2509, 0.0599, 0.6001], ["C", "2a", 0.3559, 0.2174, 0.8622], ["C", "2a", 0.3717, 0.6432, 0.55], ["C", "2a", 0.3742, 0.9699, 0.674], ["C", "2a", 0.4346, 0.7621, 0.6479], ["C", "2a", 0.4464, 0.0825, 0.7805], ["H", "2a", 0.0814, 0.16, 0.2265], ["H", "2a", 0.093, 0.0108, 0.445], ["H", "2a", 0.1265, 0.9319, 0.9136], ["H", "2a", 0.1616, 0.4997, 0.1037], ["H", "2a", 0.2082, 0.5909, 0.7905], ["H", "2a", 0.1989, 0.641, 0.4002], ["H", "2a", 0.2051, 0.2226, 0.6187], ["H", "2a", 0.2659, 0.8633, 0.1754], ["H", "2a", 0.4196, 0.4818, 0.5311], ["H", "2a", 0.4462, 0.5073, 0.1797], ["H", "2a", 0.47, 0.1926, 0.2946], ["O", "2a", 0.3404, 0.2102, 0.0702], ["O", "2a", 0.4257, 0.7203, -0.0048], ["O", "2a", 0.4515, 0.322, 0.7846], ["N", "2a", 0.4299, 0.2175, 0.9903]], "relaxed_in": "r²SCAN+rVV10", "starting_structure": "a measured one from the Crystallography Open Database"}, "ground_state": {"method": "r²SCAN+rVV10", "program": "dft", "energy_above_hull_meV_per_atom": 359, "magnetic_order": "none"}, "notes_on_the_results": {"notes": ["Every transition is moved up by 0.93 eV, which makes the least direct gap 3.62 eV, as in HSE06. That is also its band gap, to within 0.02 eV.", "The transition across r²SCAN+rVV10's least direct gap, at Γ, is weak: its Kane energy 2|p|²/m is 0.01 eV, as a mean over polarisations. The first transition at that point whose mean Kane energy is 1 eV or more lies 2.07 eV higher.", "Some polarisation reaches 1 per μm at 3.62 eV, and at 3.78 eV all of them do, a spread of 0.16 eV. The first polarisation lies perpendicular to the ab plane and the last at 7° from a, 84° apart.", "Up to 11 eV, the mean ε₂, smoothed by 0.1 eV, has peaks of 1.1 at 4.0 eV and 7.9 at 6.1 eV.", "The remaining notes are on the crystal's structure and ground state.", "Its volume ends 6% smaller than in the measured structure from which it began. The calculation leaves out thermal and zero-point expansion."]}, "run_times": {"this_property": ["HSE06 single point with band energies (58 atoms, 18 k-points, bands at 6 k-points): 35 s on 32 vCPUs (Intel Xeon).", "r²SCAN+rVV10 single point with independent-particle optics (58 atoms, 32 k-points, 16-point k-mesh for the optics, 230 bands, k·p interpolation between the k-points): 52 s on 16 vCPUs (Intel Xeon).", "r²SCAN+rVV10 single point with independent-particle optics (58 atoms, 32 k-points, 1 k-point for the optics, 81 empty bands): 28 s on 16 vCPUs (AMD EPYC).", "Together these used 40 vCPU-minutes."]}}